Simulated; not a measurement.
{"formula": "Mg30NiTiO32", "space_group": "P4/mmm", "property": "orbital make-up of the electronic states", "method": {"name": "r²SCAN+U (U = 2.4 eV on Ni and 1.4 eV on Ti), with Löwdin's projections of the states", "program": "our DFT code", "known_error": "In our tests on eleven compounds of Cr to Ni, VASP's U, which acts on other orbitals than our DFT code's, gave the d states 1 to 9 points more of the valence edge, in one made the lowest empty state another band's, and moved the d states' centre up by up to 0.4 eV and the anion's p down by up to 0.6 in the five where those were compared, while another choice of orbitals often changes a share by 10 to 60% of itself."}, "notes": ["Our DFT code projects the states on free atoms' orbitals, made orthogonal by Löwdin's method, and our own script averages over energy, so counts and shares are approximate.", "A shell's centre is the mean energy of the middle 80% of its filled states, over all its element's atoms, and its marks are the means around their 10% and 90% points. Its count includes its share of the bonds, so a formally empty shell has one too.", "What a shell has below the lowest energy that is counted, as in the 2s bands of N, O and F, is left out, so its count can be short.", "Energies are from the valence-band top, and states are counted down to −12 eV. A shell may have gaps between its marks, so its centre is a mean and needn't be a level. Weight in a distant band can pull a mark far out, and the centre too.", "The U lowers the filled states of the shell that it acts on and raises the empty ones, so these figures depend on its size.", "The shares of the highest filled and the lowest empty state are means over any states that are degenerate with them. Those within 0.3 eV can differ, since a flatter band nearby can outweigh that state.", "The rest of the states lies in shells that aren't named, such as most elements' outer s, or in no orbital, as between the atoms. Most metals' empty p shells aren't projected on, so their neighbours' counts and shares take in part of that weight.", "The remaining notes are on the crystal's structure and ground state.", "In our tests on oxides, the gap in r²SCAN with a U missed measured ones by 0.5 eV on average, and was about as often too wide as too narrow.", "r²SCAN+U can choose the wrong magnetic order, or give one to a crystal that really has none."], "caution": "The crystal's structure or ground state is in some doubt; see the notes after the results.", "structure": {"cell": {"a": 8.411, "c": 8.478}, "sites": [["Mg", "1a", 0, 0, 0], ["Mg", "1b", 0, 0, 0.5], ["Mg", "2e", 0, 0.5, 0.5], ["Mg", "2f", 0, 0.5, 0], ["Mg", "4j", 0.2518, 0.2518, 0], ["Mg", "4k", 0.2487, 0.2487, 0.5], ["Mg", "8s", 0.2501, 0, 0.2491], ["Mg", "8t", 0.2493, 0.5, 0.2453], ["Ni", "1c", 0.5, 0.5, 0], ["Ti", "1d", 0.5, 0.5, 0.5], ["O", "2g", 0, 0, 0.2505], ["O", "2h", 0.5, 0.5, 0.2725], ["O", "4i", 0, 0.5, 0.2512], ["O", "4l", 0.2492, 0, 0], ["O", "4m", 0.2497, 0, 0.5], ["O", "4n", 0.2426, 0.5, 0], ["O", "4o", 0.2477, 0.5, 0.5], ["O", "8r", 0.2508, 0.2508, 0.2501]], "relaxed_in": "r²SCAN+U (U = 2.4 eV on Ni and 1.4 eV on Ti)", "starting_structure": "a calculated one from the Materials Project"}, "values": {"filled_shells": {"Ni 3d": {"electrons_per_atom": 8.9, "centre_eV": -2.01, "lower_mark_eV": -4.7, "upper_mark_eV": -0.7}, "Ti 3d": {"electrons_per_atom": 2.2, "centre_eV": -4.7, "lower_mark_eV": -8.2, "upper_mark_eV": -1.3}, "O 2p": {"electrons_per_atom": 5.5, "centre_eV": -6.0, "lower_mark_eV": -7.9, "upper_mark_eV": -4.7}}, "shares_within_0.3_eV_of_the_valence_band_top_percent": {"Ni 3d": 85, "O 2p": 8, "Ti 3d": 3, "the rest": 4}, "shares_within_0.3_eV_of_the_conduction_band_bottom_percent": {"Ti 3d": 85, "O 2p": 11, "Ni 3d": 1, "the rest": 3}, "shares_of_the_highest_filled_state_percent": {"Ni 3d": 86, "O 2p": 12, "the rest": 2}, "shares_of_the_lowest_empty_state_percent": {"Ti 3d": 85, "O 2p": 10, "the rest": 5}}, "ground_state": {"method": "r²SCAN+U", "program": "our DFT code", "energy_above_hull_meV_per_atom": 49, "magnetic_order": "ferrimagnetic"}, "notes_on_the_results": {"notes": ["The remaining notes are on the crystal's structure and ground state.", "The lowest calculated mixture of competing phases rests on the fitted energy of Ni, with which that metal's compounds are usually off by 0.1 eV for each of its atoms, and seldom by over 0.3. Alloys and other metal-rich compounds of Ni are left out in r²SCAN+U, and one of them might lower the mixture.", "The electrons with a U may settle in several states, and this is the lowest that a search found in this cell."]}, "run_times": {"this_property": ["Our DFT code, r²SCAN+U single point with density of states (64 atoms, 4×4×4 k-mesh, 7×7×7 k-mesh for the density of states, spin-polarised): 8.2 min on 16 vCPUs (Intel Xeon)."]}}